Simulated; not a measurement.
{"formula": "ScZrCSe", "space_group": "P-6m2", "property": "Bader charges", "method": {"name": "r²SCAN, with Bader's analysis of the density", "program": "our DFT code", "known_error": "In our tests on over 100 crystals, our DFT code's and VASP's mean charges of an element differed by 0.01 e in the median, and by about 0.3 e at most, in perchlorates, where our DFT code's match a calculation with all the electrons."}, "notes": ["Sites are numbered by element in the order of the structure's list, and are given only where an element's atoms differ by 0.05 e or more.", "A Bader charge is not an oxidation state: in a salt it's usually smaller, and in an alloy it also counts how the atoms share the space.", "Our own script averages the atoms' charges, and gives any maximum of the density on a bond between two like atoms of a non-metal or metalloid to those atoms.", "Electrons between the atoms, as in an electride, count as an atom's unless the density has a maximum there."], "values": {"mean_charges_e": {"Sc": 1.69, "Zr": 1.84, "C": -2.21, "Se": -1.33}, "charges_of_unlike_sites_e": {"Se1": -1.3, "Se2": -1.35}, "mean_basin_volumes_Å3": {"Sc": 10.1, "Zr": 13.1, "C": 17.2, "Se": 25.3}}, "structure": {"cell": {"a": 3.486, "c": 12.473}, "sites": [["Sc", "2g", 0, 0, 0.3518], ["Zr", "2h", "1/3", "2/3", 0.1567], ["C", "2i", "2/3", "1/3", 0.2492], ["Se", "1a", 0, 0, 0], ["Se", "1d", "1/3", "2/3", 0.5]], "relaxed_in": "r²SCAN", "starting_structure": "a calculated one from the Open Quantum Materials Database"}, "ground_state": {"method": "r²SCAN", "program": "our DFT code", "energy_above_hull_meV_per_atom": 54, "magnetic_order": "none"}, "run_times": {"this_property": ["Our DFT code, r²SCAN single point with Bader charges (8 atoms, 784 k-points): 31 s on 4 vCPUs (Intel Xeon)."]}}